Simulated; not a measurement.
{"formula": "CuVS2", "space_group": "R3m", "property": "band gap", "method": {"name": "HSE06, without phonons or spin–orbit coupling", "program": "dft", "known_error": "In our tests on 44 magnetic insulators of 3d metals, HSE06 missed the measured gap, mostly an edge of absorption, by 0.7 eV on average, and was usually too wide."}, "notes": ["Whether the gap is direct is judged in the zone of the magnetic cell, which is 4 times as large as the crystal's primitive cell and folds its bands.", "HSE06 can open a false gap in a magnetic chalcogenide, pnictide or intermetallic compound of V, Cr, Fe, Co or Ni that is really a metal, or make a real gap far too wide: in one of our tests three times the measured one.", "The remaining notes are on the crystal's structure and ground state.", "r²SCAN can choose the wrong magnetic order, or give one to a crystal that really has none."], "caution": "The crystal's structure or ground state is in some doubt; see the notes after the results.", "values": {"band_gap_eV": 1.38, "gap_type": "indirect", "least_direct_gap_eV": 1.42}, "structure": {"cell": {"a": 3.32, "c": 19.346}, "sites": [["Cu", "3a", 0, 0, 0], ["V", "3a", 0, 0, 0.1469], ["S", "3a", 0, 0, 0.7358], ["S", "3a", 0, 0, 0.887]], "relaxed_in": "r²SCAN", "starting_structure": "a calculated one from the Alexandria database"}, "ground_state": {"method": "r²SCAN", "program": "dft", "energy_above_hull_meV_per_atom": 104, "band_gap_eV": 0.41, "magnetic_order": "antiferromagnetic"}, "notes_on_the_results": {"notes": ["The remaining notes are on the crystal's structure and ground state.", "A non-collinear magnetic order, of which none was calculated, is likely to be lower."]}, "run_times": {"this_property": ["HSE06 single point with band energies (16 atoms, 30 k-points, bands at 6 k-points, spin-polarised): 1.7 min on 16 vCPUs (AMD EPYC)."]}}